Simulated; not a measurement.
{"series": "recombinative desorption, as the crystal changes (reaction: Cl* + H* → HCl(g); face: (001)-2×1; cover of the other sites: H; site: two neighbouring top atoms that aren't dimerised)", "what_changes": "the crystal", "about": "These values are gathered from the members' own records, and the series may have further members that aren't given here. A pair of members is compared in the methods that have both. The methods disagree on it if two put it in opposite orders, each by more than any stated margin, and it's otherwise too close to tell if one is within that margin. Signs are counted likewise. A percentage is null where the mean size is within the margin. Agreement between methods doesn't show that they're right.", "quantities": [{"quantity": "the barrier from the lowest earlier minimum on the surface to the saddle, in eV"}, {"quantity": "the largest rise on the whole way from the reactants to the products, any desorption included, in eV"}, {"quantity": "the reaction energy, in eV", "methods_and_checks": ["Plane-wave PAW DFT on slabs in the DFT code, with no zero-point terms. A learned potential proposed the structures, r²SCAN+rVV10 converged them, and any other method is a single point on those. This sort of step missed our check against measurements. Against 6 measured barriers to the desorption of H₂ from Si, Ge and diamond, and of HCl and HBr from Ge, with zero-point terms added and the lowest of our mechanisms for each, r²SCAN+rVV10 was off by 0.33 eV on average (15% of their mean size), and too high in 4. On the same structures the error was 0.34 eV (15%) in HSE06-D3(BJ), 0.43 eV (19%) in rev-vdW-DF2, 0.49 eV (21%) in RPBE. Of 8 differences over 0.3 eV between those cases, r²SCAN+rVV10 had the right sign in 8, and was off by 0.63 eV (39%) on average. Most of the references rest on desorption peaks with an assumed prefactor, and are uncertain by about 15%. The largest misses, on diamond, are each for one mechanism. RPBE has no dispersion term, so can put a state that dispersion binds, as it does a large adsorbed molecule, far too high. The methods' agreement is therefore also counted without it. A value “on a cluster” is a hybrid's on the slab, corrected to the named method on a cluster that is cut from it, and so isn't independent of that hybrid's."], "members": [{"member": "Ge, with one atom from each of two neighbouring top atoms that aren't dimerised (GeH–Cl and GeH–H)", "r²SCAN+rVV10": 0.57, "HSE06-D3(BJ)": 0.58, "rev-vdW-DF2": 0.5, "RPBE": 0.13, "ωB97M-V on a cluster": 0.6}, {"member": "Si, with one atom from each of two neighbouring top atoms that aren't dimerised (SiH–Cl and SiH–H)", "r²SCAN+rVV10": 0.94, "CCSD(T) on a cluster": 0.94, "HSE06-D3(BJ)": 0.93, "rev-vdW-DF2": 0.89, "RPBE": 0.42, "ωB97M-V": 1.02}], "agreement": {"margin": 0.03, "all methods but RPBE and ωB97M-V on a cluster and CCSD(T) on a cluster": {"on_each_member's_sign": {"agree": 2, "disagree": 0}, "on_each_pair's_order": {"agree": 1, "disagree": 0}}, "all methods": {"on_each_member's_sign": {"agree": 2, "disagree": 0}, "on_each_pair's_order": {"agree": 1, "disagree": 0}}, "HSE06-D3(BJ) against r²SCAN+rVV10": {"on_each_member's_sign": {"agree": 2, "disagree": 0}, "on_each_pair's_order": {"agree": 1, "disagree": 0}, "mean_difference": 0.0, "mean_absolute_difference_as_percent_of_the_mean_size": 1.3, "mean_absolute_difference_in_changes_between_members_as_percent_of_their_mean_size": 5.4}, "rev-vdW-DF2 against r²SCAN+rVV10": {"on_each_member's_sign": {"agree": 2, "disagree": 0}, "on_each_pair's_order": {"agree": 1, "disagree": 0}, "mean_difference": -0.06, "mean_absolute_difference_as_percent_of_the_mean_size": 7.9, "mean_absolute_difference_in_changes_between_members_as_percent_of_their_mean_size": 5.4}, "RPBE against r²SCAN+rVV10": {"on_each_member's_sign": {"agree": 2, "disagree": 0}, "on_each_pair's_order": {"agree": 1, "disagree": 0}, "mean_difference": -0.48, "mean_absolute_difference_as_percent_of_the_mean_size": 63.6, "mean_absolute_difference_in_changes_between_members_as_percent_of_their_mean_size": 21.6}}}]}